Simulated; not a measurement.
{"formula": "Mn3O4", "space_group": "I4_1/amd", "property": "relaxed structure and ground state", "method": {"name": "HSEsol", "program": "dft", "in_general": "The crystal is relaxed with density functional theory in a plane-wave PAW code, using HSEsol, a hybrid of PBEsol with a quarter of exact exchange at short range, with spin. DFT starts from a learned potential's guess (PET-MAD or PET-OMat) where that lies near the starting structure, and from the starting structure too where the guess goes far. A few collinear magnetic orders are tried wherever a moment survives, and the relaxation keeps the starting symmetry unless such an order lowers it. All this is at 0 K, for perfectly ordered crystals, without zero-point energy, spin–orbit coupling, a Hubbard U or long-range dispersion forces. Here r²SCAN relaxes each crystal first and searches its magnetic orders. HSEsol then relaxes it again on a coarser k-mesh, and its energy is corrected to the usual mesh by the change that r²SCAN shows between the two. In HSE06, where we tested it, that leaves an error of about 2 meV per atom in an insulator, and up to 20 in a metal. Where both functionals give a crystal no moments and a gap of over 0.15 eV, and r²SCAN shows that the coarser mesh displaces its structure, that is corrected in the same way.", "caveats": ["HSEsol keeps HSE06's screening length, which HSE06's authors chose partly by its agreement with 13 solids' measured band gaps, and this crystal may have been among them."]}, "structure": {"origin_choice": 2, "cell": {"a": 5.702, "c": 9.383}, "sites": [["Mn", "4a", 0, 0.75, 0.125], ["Mn", "8d", 0, 0, 0.5], ["O", "16h", 0, 0.0285, 0.2579]], "relaxed_in": "HSEsol", "starting_structure": "a measured one from the Crystallography Open Database", "before_relaxation": {"space_group": "I4_1/amd", "origin_choice": 2, "cell": {"a": 5.769, "c": 9.46}, "sites": [["Mn", "4a", 0, 0.75, 0.125], ["Mn", "8d", 0, 0, 0.5], ["O", "16h", 0, 0.0277, 0.2592]]}}, "values": {"volume_Å3_per_atom": 10.89, "density_g_per_cm3": 4.98, "formation_energy_eV_per_atom": -2.058, "band_gap_eV": 2.85, "least_direct_gap_eV": 2.87, "magnetic_order": "antiferromagnetic", "net_spin_moment_μB_per_formula_unit": 0.0, "largest_atomic_spin_moment_μB": 4.0}, "measured": ["Measured at 295 K: a = 5.769 Å and c = 9.460 Å (Baron et al., American Mineralogist 83, 786, 1998; COD 9001963). The relaxed volume is 3.1% smaller. In the measured cell, the relaxed fractional coordinates put every atom within 0.02 Å of its measured place."], "notes_on_the_results": {"notes": ["Relaxed Mn₃O₄: space group I4_1/amd, 14 atoms in the primitive cell, 10.89 Å³ per atom, 4.98 g/cm³", "Neighbours: Mn1 has 4 O at 2.02 Å [MnO₄ tetrahedron, angles 104 to 112°]. Mn2 has 6 O (4 at 1.91 and 2 at 2.28 Å) [MnO₆ octahedron, uneven bonds, angles 83 to 97°]. O has 4 Mn (2 at 1.91, 1 at 2.02 and 1 at 2.28 Å). The shortest Mn–Mn distance is 2.85 Å.", "Formation energy: −2.058 eV per atom, from antiferromagnetic δ-Mn (space group Im-3m, not its usual form) and O₂ molecules.", "Magnetism: antiferromagnetic, with no net moment. Spins are opposed in all of the Mn2–Mn2 pairs at 2.85 Å and in half at 3.09 Å. The spins form (110) layers 1.0 Å apart, two up and two down. The moments within atomic spheres, whose radii are about 0.4 of each atom's shortest bond and so grow with it, are Mn1 ±4.00; Mn2 ±3.27; O ±0.06 and ±0.03 μB. r²SCAN searched the magnetic orders from 14 collinear starts, and its best with opposed spins was then relaxed in HSEsol, as were parallel spins. In HSEsol it lies 72 meV per Mn below them. In r²SCAN itself, the best order with opposed spins lies 84 meV per Mn below parallel spins.", "This order strains the crystal by up to 0.4% and shifts atoms by up to 0.02 Å, which is averaged out in the structure above.", "r²SCAN had relaxed the crystal to 11.12 Å³ per atom.", "Band gap (HSEsol): 2.85 eV, indirect, from a point near k = (0.4, 0.4, 0.56) to a point near k = (0.5, 0.5, 0.39). At their nearest, the two edges' k-points lie 0.16 Å⁻¹ apart. The least direct gap is 2.87 eV, at a point near k = (0.5, 0.5, 0.39). On this structure r²SCAN's gap is 1.24 eV, and its least direct gap is 1.26 eV. Here k is in the reciprocal axes of the conventional cell."]}, "run_times": {"this_calculation": ["r²SCAN single point, 21 runs (spin-polarised): from 14 s (14 atoms, 75 k-points, light settings) to 75 s (14 atoms, 256 k-points) on 4 vCPUs (Intel Xeon), summing to 16 min.", "r²SCAN single point, 5 runs (spin-polarised): from 11 s (28 atoms, 36 k-points, light settings) to 95 s (28 atoms, 128 k-points) on 16 vCPUs, summing to 3.9 min.", "r²SCAN relaxation, 4 runs (spin-polarised): from 50 s (14 atoms, 5×5×5 k-mesh, 6 steps) to 7.6 min (28 atoms, 36 k-points, 9 steps) on 16 vCPUs (Intel Xeon), summing to 11 min.", "HSEsol single point, 4 runs (14 atoms, 32 k-points, spin-polarised): 42 s to 1.8 min each on 16 vCPUs (Intel Xeon), summing to 5.2 min.", "PBEsol+U single point, 4 runs (14 atoms, 16 k-points, spin-polarised): 9 to 20 s each on 4 vCPUs (Intel Xeon), summing to 65 s.", "PBEsol+U search for the lowest filling of the orbitals, 2 runs (14 atoms, 16 k-points, spin-polarised, light settings): 8 to 36 s each on 4 vCPUs (Intel Xeon).", "HSEsol relaxation, 2 runs (14 atoms, 32 k-points, spin-polarised, 6 steps): 3.0 to 6.1 min each on 16 vCPUs (Intel Xeon).", "r²SCAN single point with band energies, 3 runs (14 atoms, 245 k-points, spin-polarised): from 33 s (bands at 11 k-points) to 1.7 min (bands at 124 k-points) on 16 vCPUs (Intel Xeon), summing to 3.7 min.", "HSEsol single point with band energies (14 atoms, 4×4×4 k-mesh, bands at 3 k-points, spin-polarised): 2.9 min on 16 vCPUs (Intel Xeon).", "Together these used 11 vCPU-hours."]}}